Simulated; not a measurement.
{"formula": "Ca3NbO6", "space_group": "P2_1/c", "property": "magnetic ground state among collinear orders", "method": {"name": "r²SCAN", "program": "dft", "known_error": "On oxides and halides that come out as metals without a U in our tests, it told rightly whether a magnet has a net moment or is an antiferromagnet in 25 of 44, and gave moments to 32 of 38 that have no magnetic order. Its competing phases and elements may have used one too. Put on one zero, their energies agreed within 0.13 meV per atom in nine of ten, but about one magnetic run in fifty ended in another state."}, "notes": ["The moments are spins alone, and a site's is that within a sphere whose radius is about 0.4 of its atom's shortest bond.", "A label such as O1 counts that element's sites, in the structure's order.", "Without a U, r²SCAN can turn an insulating oxide or halide with moments into a metal.", "r²SCAN can give a metal moments that are too large, or that the real one lacks, and can choose the wrong order."], "caution": "Some of these results are doubtful; see the notes after them.", "values": {"magnetic_order": "ferromagnetic", "kind_of_order_is_decided_in_this_method": false, "net_moment_μB_per_formula_unit": 1.0, "magnetisation_T": 0.088, "site_moments_μB": {"Nb": -0.03, "O1": 0.05, "O2": 0.24, "O3": 0.21}, "spin_polarisation_at_fermi_level_percent": -100, "whole_band_gap_of_the_insulating_spin_eV": 4.6, "list_of_orders": [{"order": "parallel spins", "energy_meV_per_magnetic_atom": 0}, {"order": "spins opposed in all of the O2–O3 pairs at 3.15 Å, all of the O3–O3 pairs at 3.26 Å, none of the O2–O2 pairs at 3.54 Å and all at 4.11 Å", "energy_meV_per_magnetic_atom": 3.4}, {"order": "spins opposed in all of the O2–O3 pairs at 3.15 Å, none of the O3–O3 pairs at 3.26 Å, none of the O2–O2 pairs at 3.54 Å and all at 4.11 Å", "energy_meV_per_magnetic_atom": 4.1}]}, "structure": {"cell": {"a": 5.61, "b": 5.891, "c": 9.712, "beta": 124.28}, "sites": [["Ca", "2a", 0, 0, 0], ["Ca", "4e", 0.2161, 0.0605, 0.7385], ["Nb", "2d", 0.5, 0, 0.5], ["O", "4e", 0.1607, 0.1816, 0.4445], ["O", "4e", 0.2451, 0.7241, 0.4197], ["O", "4e", 0.4016, 0.0616, 0.2724]], "relaxed_in": "r²SCAN", "starting_structure": "a calculated one from the Materials Project"}, "ground_state": {"method": "r²SCAN", "program": "dft", "energy_above_hull_meV_per_atom": 104}, "notes_on_the_results": {"notes": ["By their coarse meshes of k-points, the list's energies can be several meV off.", "The polarisation is averaged over about 0.1 eV, and is negative since it favours the minority spin.", "The magnetic order is undecided, since the lowest states are too close to rank with confidence. One of them has opposed spins and no net moment, and the values are for another.", "This is the lowest state found from 53 collinear starts. The list's distances and energies, per magnetic atom, are from rougher runs with fewer k-points, on the structure relaxed from parallel spins. With the two compared states relaxed and with the full k-points, the best other state lies 3.3 meV per magnetic atom higher. The list leaves out further states, from +4.7 up. The atoms that count as magnetic here are 2/3 of the O.", "It is a half-metal, with its gap in the majority spin."]}}